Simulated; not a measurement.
{"formula": "Ba2OS", "space_group": "R-3m", "property": "spin–orbit splittings at the band edges", "method": {"name": "r²SCAN with spin–orbit coupling", "program": "dft", "known_error": "In our tests on 11 semiconductors with no atom heavier than tellurium, r²SCAN's split-off energies were typically 5% under the measured ones (in Carrier and Wei, arXiv:cond-mat/0403409), while its gaps are usually too narrow, and its spin splittings have had only one test against measurement (Sakano et al., arXiv:1205.3005)."}, "notes": ["The bands, and so the gap, were made self-consistent with spin–orbit coupling, with no atom moved.", "The crystal has an inversion, which with time reversal keeps every level twofold, so no band's spins are split.", "Coordinates of k are in the reciprocal axes of the conventional cell.", "The remaining notes are on the crystal's structure and ground state.", "The gap in r²SCAN+rVV10 is typically 20 to 30% too narrow, by our tests."], "structure": {"cell": {"a": 4.184, "c": 20.736}, "sites": [["Ba", "6c", 0, 0, 0.2614], ["O", "3a", 0, 0, 0], ["S", "3b", 0, 0, 0.5]], "relaxed_in": "r²SCAN+rVV10", "starting_structure": "a calculated one from the Open Quantum Materials Database"}, "values": {"r²SCAN_gap_without_the_coupling_eV": 2.4, "r²SCAN_gap_with_the_coupling_eV": 2.36, "valence_top_at": "Γ", "conduction_bottom_at": "zone-boundary point k = (0, 0.5, 1)", "valence_spin_splitting_meV": 0, "valence_spin_splitting_coefficient_α_eV_Å": 0, "conduction_spin_splitting_meV": 0, "conduction_spin_splitting_coefficient_α_eV_Å": 0}, "ground_state": {"method": "r²SCAN+rVV10", "program": "dft", "energy_above_hull_meV_per_atom": 85, "magnetic_order": "none"}, "notes_on_the_results": {"notes": ["Without the coupling, the valence edge at Γ has three levels within 280 meV. With it, the second pair of levels there lies 67 meV lower than the first, and the third 332 meV lower. The closest fit to one threefold level has a split-off energy of 120 meV. That doesn't count as a value, since unrelated levels can fit an energy so far under their spread by chance.", "Without the coupling, the conduction edge isn't a threefold level that lies clear of the other bands, so it gets no split-off energy."]}, "run_times": {"this_property": ["r²SCAN single point, 2 runs (4 atoms): 5 s (108 k-points) and 7 s (392 k-points) on 4 vCPUs (Intel Xeon).", "r²SCAN single point with band energies, 2 runs (4 atoms, 108 k-points): 7 s (bands at 68 k-points) and 7 s (bands at 8 k-points) on 4 vCPUs (Intel Xeon).", "r²SCAN+SOC single point with band energies (4 atoms, 108 k-points, with a search for the band edges over many further k-points): 5 s on 16 vCPUs (Intel Xeon).", "Together these used 3.1 vCPU-minutes."]}}